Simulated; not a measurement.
{"fragment": "RuH(PF3)2", "formula": "RuP2HF6", "face": "RuAl(110)", "about": "Part of a network of reactions for the thermal atomic layer deposition of RuAl on itself. The slab was cut from the crystal at rev-vdW-DF2's lattice (a = 2.993 Å), and is 6.3 Å thick, with its lowest 50% of atoms held and Al and Ru outermost. In rev-vdW-DF2 its surface energy is 42% above that of the lowest face that was tried, (100), at chemical potentials midway between those of the film's equilibria with its two neighbouring solids. In rev-vdW-DF2's tests of this slab with Cl, CO and an adatom, a finer k-mesh than the energies' moved an energy of adsorption by up to 0.007 eV (0.4%), a wider cell (where the site was the same) by 0.01 eV (0.6%), and more held layers by 0.05 eV (2.7%), where the percentages are of those energies' mean size. The clean slab has no moment in rev-vdW-DF2, but r²SCAN+rVV10 has a magnetic state that is 1 meV an atom lower, which isn't used.", "method": "Plane-wave PAW DFT. rev-vdW-DF2 made the structures and vibrations, from starts that learned potentials proposed, and r²SCAN+rVV10, optB88-vdW and RPBE are single points on those structures. optB88-vdW is close kin to rev-vdW-DF2, so their agreement shows little, and RPBE has no dispersion, so it binds large fragments too weakly. A star marks what is adsorbed. Each fragment is alone in its cell on a clean face, where a film that grows is crowded and rough. Energies are electronic, with no zero-point energy unless they say so. The slab is Al32Ru32, with its lowest 32 atoms held, in a cell of 1.01 nm² by 25 Å, with a dipole correction. Its k-mesh is 2×2 shifted for structures and 3×3 for energies, which are extrapolated from a Gaussian smearing of 0.2 eV. Each energy had a search for lower electronic states. rev-vdW-DF2's also tested for a magnet, and the other methods have spin only where it found one. Free molecules and solids were relaxed in rev-vdW-DF2 too, in cells and meshes of their own, and each method has one cutoff for them and the slab. Atoms count as bonded within 1.22 times the sum of their covalent radii plus 0.1 Å, and hollows of different stacking aren't told apart. Wavenumbers are with the slab held still, so by the reduced mass the stretch of a bond to one of its atoms is too low, by up to about half where that atom is much the lighter.", "search": "The learned potential PET-MAD relaxed 112 starts, which were made by docking it at random sites. It then tried 96 changes to the lowest. Another learned potential relaxed 144 more starts. DFT relaxed 6 of the proposed structures.", "known_errors": ["Against 9 binding energies of H, O and small molecules on Ru, Rh and Ir, derived from measurements, the mean absolute error was 0.33 eV (29% of the mean size) in rev-vdW-DF2, 0.49 (43%) in r²SCAN+rVV10, 0.33 (29%) in optB88-vdW and 0.29 (25%) in RPBE. In rev-vdW-DF2, all of them were too strong. RPBE's error is mostly that of NH₃ and two alkanes, which it binds too weakly or not at all. In rev-vdW-DF2, 7 differences between them of over 0.2 eV (0.61 on average) were 25% off, and 100% had the right sign. So rev-vdW-DF2 missed our pass mark (0.2 eV and 25%, with differences under 50% off and 85% right in sign). Trends between faces are barely tested. No measured case had a halogen, a precursor or a large ligand, or was on Mo or a compound.", "In all 26 whole reactions that were checked against tabulated enthalpies (of metal halides, carbonyls and RuO₄), all four methods put the way from the gaseous precursor to the film too far uphill, by a mean 1.6 to 1.9 eV a molecule (47% to 57% of the mean size). Their spread doesn't show this error, and how it's shared among the steps is unknown.", "A random 75 early fragments were searched again, about three times as hard and from another seed. In rev-vdW-DF2 that found a state over 0.1 eV lower (3% of a mean formation energy) in 6 of them, by at most 0.8 eV. The larger ones among them had had about 50 to 65 starts on PET-MAD, where later ones have 112."], "first_starts_that_became_something_else_on_PET-MAD": {"RuH(PF2)(PF3)* + F*": 23, "Ru(PF3)2* + H*": 12, "RuH(PF)(PF3)* + 2 F*": 7, "Ru(PF2)(PF3)* + F* + H*": 7, "others": 26}, "formation_energy_eV": {"reaction": "Ru(solid) + 6 HF(g) + 2 PH3(g) → RuH(PF3)2* + 5.5 H2(g)", "rev-vdW-DF2": -4.94, "r²SCAN+rVV10": -5.81, "optB88-vdW": -5.24, "RPBE": -3.1, "range": "2.71 eV, 57% of their mean size (0.87 eV without RPBE)", "signs": "agree"}, "in_rev-vdW-DF2": {"bonded": "Ru to 2 Al and 2 Ru; P to 1 Ru; H to 1 Ru", "bonds_to_the_slab_Å": {"Ru1–Al(s)": [2.41, 2.64], "Ru1–Ru(s)": [2.69, 2.92], "P7–Ru(s)": [2.16], "H10–Ru(s)": [1.89]}, "own_bonds_Å": {"Ru1–P3": 2.17, "F2–P3": 1.58, "P3–F4": 1.6, "P3–F5": 1.58, "Ru1–P7": 2.81, "F6–P7": 1.65, "P7–F8": 1.59, "P7–F9": 1.6, "Ru1–H10": 1.69}, "bader_charge_e": -0.97, "bader_charges_e": {"Ru1": -0.44, "F2": -0.81, "P3": 2.32, "F4": -0.81, "F5": -0.79, "F6": -0.78, "P7": 2.15, "F8": -0.8, "F9": -0.81}, "work_function_eV": {"clean": 4.91, "with_it": 5.35}, "d_band_centre_of_the_bonded_atoms_when_clean_eV": -0.83, "largest_move_of_a_slab_atom_Å": 0.23, "wavenumbers_cm-1": "24 35 41 46 52 71 84 111 138 183 205 210 214 223 269 327 343 347 355 485 493 530 663 735 767 788 808 821 841 1453", "poses_and_their_eV_above_it_on_the_structures_mesh": [["Ru to 2 Al and 2 Ru; P to 1 Ru; H to 1 Ru", 0.0], ["Ru to 2 Al and 2 Ru; P to 1 Ru; H to 1 Ru", 0.03], ["Ru to 2 Al and 2 Ru; H to 1 Ru", 0.11]], "structure_Å": "Ru1 0.00 0.00 1.94; F2 -2.23 2.01 3.38; P3 -0.70 1.66 3.15; F4 -0.23 3.15 2.79; F5 -0.25 1.71 4.66; F6 1.83 -0.68 3.38; P7 2.03 -1.91 2.31; F8 1.12 -2.94 3.12; F9 3.41 -2.38 2.96; H10 -1.63 -0.23 1.59; Al(s) 0.98 0.98 -0.04; Al(s) -0.82 -1.60 0.00; Ru(s) -1.71 0.87 0.06; Ru(s) 1.75 -1.55 0.19"}, "doubts": ["Some of these results are doubtful; see the notes after them."], "notes_on_the_results": {"doubts": ["In DFT 3 of its 6 starts didn't stay whole, and the lowest of those became Ru(PF3)* + PF3* + H*, so this minimum may be a high and short-lived one, whose energy is no guide to how strongly the face binds it."]}, "run_times": ["a search for a fragment's poses with the learned potential PET-MAD (74 atoms): 738 s on 16 vCPUs (AMD EPYC).", "relaxations with a learned potential, and not DFT (74 atoms): 19 s on one shared H100.", "rev-vdW-DF2 relaxation of a slab, 7 runs (64 to 74 atoms): 22 to 563 s each on 16 vCPUs (AMD EPYC, Intel Xeon).", "rev-vdW-DF2 single point on a slab, with a search for lower electronic states, 3 runs (64 to 74 atoms): 15 to 615 s each on 16 vCPUs (AMD EPYC, Intel Xeon).", "r²SCAN+rVV10 single point on a slab, with a search for lower electronic states, 2 runs (64 to 74 atoms): 140 to 202 s each on 16 vCPUs (Intel Xeon).", "optB88-vdW single point on a slab, with a search for lower electronic states, 2 runs (64 to 74 atoms): 29 to 68 s each on 16 vCPUs (AMD EPYC, Intel Xeon).", "RPBE single point on a slab, with a search for lower electronic states, 2 runs (64 to 74 atoms): 24 to 25 s each on 16 vCPUs (AMD EPYC).", "rev-vdW-DF2 force constants of an adsorbate by finite differences in the DFT code, 2 runs (74 atoms): 393 to 546 s each on 16 vCPUs (AMD EPYC, Intel Xeon)."]}